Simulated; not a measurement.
{"series": "F at the N vacancy of Al₀.₂₅Ga₀.₇₅N in a stack of Si₃N₄ on the polar faces of Al₀.₂₅Ga₀.₇₅N, by its depth at interface 1, the metal face, (0001), of Al₀.₂₅Ga₀.₇₅N under Si₃N₄", "what_changes": "its depth, and with it the local bonds and strain, which differ from site to site", "about": "These values are gathered from the members' own records, and the series may have further members that aren't given here. A pair of members is compared in the methods that have both. The methods disagree on it if two put it in opposite orders, each by more than any stated margin, and it's otherwise too close to tell if one is within that margin. Signs are counted likewise. A percentage is null where the mean size is within the margin. Agreement between methods doesn't show that they're right.", "quantities": [{"quantity": "the binding energy against the free atoms or radicals, in eV, with the Fermi level at mid-gap in Al₀.₂₅Ga₀.₇₅N", "methods_and_checks": ["Plane-wave PAW DFT, with waves that fade out about a cutoff of 510 eV and end at 561, the one k-point (¼, ¼, ¼) and 0.01 eV of Gaussian smearing. The meta-GGA r²SCAN and the screened hybrid HSE06 each relaxed all the atoms, at a fixed lattice. The learned potential PET-MAD proposed the forms. Each defect is in its lowest held charge, and a group such as OH is whole unless a note says otherwise. A layer's band edges are calculated apart, in the same functional on a k-mesh, and lined up by the potential at its inner atoms. They are the bulk material's, and lack a thin layer's confinement, though a monolayer's are those of the lone sheet. A crystal's have r²SCAN's shift from spin–orbit coupling, which nothing else has, and a glass's lie in the tails of its bands. Against 10 measured activation energies of H₂'s reaction with dangling bonds and of the H's loss, with zero-point terms, HSE06 was 0.35 eV off on average (16% of their size). That missed our marks, but beat predicting no change between like cases. The others' mean misses were: HISS 0.36 eV (17%), r²SCAN 0.39 eV (18%). At the Si and Ge of a channel, its barriers counted from H₂ in the gas were on average 0.33 eV too low (21%), and its energies to free an H atom 0.48 eV too high (18%). Some of the measured barriers count from H₂ dissolved in the oxide, which could move that first error by 0.1 eV (6%) either way. Those are all in Si, SiGe, SiC or SiO₂, and no other material's, passivant's or step's energy was checked. r²SCAN's anharmonic X–H stretches were on average 2.6% from 12 measured ones, some of them on free surfaces. That failed our check, as it did no better between like cases than predicting no change. Against 10 measured levels of dangling bonds at Si and SiC under SiO₂, HSE06 was 0.58 eV off on average (28% of the gap). That failed our check, as it did no better between like cases than predicting no change. On Si its +1/0 levels were on average 0.31 eV too low (28%), and its 0/−1 levels 0.13 eV too high (12%). On SiC those of a C adatom over a second-layer C, which may not be the measured centre, were 2.01 eV too high (62%). On the hollow site, which was tried afterwards, its +1/0 level was 0.43 eV too low (13%), and its 0/−1 level 0.92 eV too high (28%). Against 46 measured levels of main-group defects in bulk crystals, placed in the middle of such stacks' channels, HSE06 gave a value for 43, and was 0.13 eV off on average (7% of the gap). That missed our marks, but beat predicting no change between like cases. Against 24 measured levels of transition metals placed likewise, HSE06 was 0.18 eV off on average (13% of the gap). That passed our check. Against 9 measured levels in insulators, which are less surely assigned, HSE06 gave a value for 7, and was 0.54 eV off on average (8% of the insulator's calculated gap), mostly too low. That missed our marks, but beat predicting no change between like cases. Against 36 measured valence offsets at insulators, HSE06 was 0.73 eV off on average (36% of their size), mostly too low. That missed our marks, but beat predicting no change between like cases. HSE06's isotropic hyperfine couplings were a median of 22% from 9 measured ones. That missed our marks, but beat predicting no change between like cases. For Si₃N₄ on the polar faces of Al₀.₂₅Ga₀.₇₅N, the HSE06 barrier for holes from Al₀.₂₅Ga₀.₇₅N into amorphous Si₃N₄, at its (0001) face, is 0.83 eV (19% of the latter layer's calculated gap) under one laboratory's measurement. For Si₃N₄ on the polar faces of Al₀.₂₅Ga₀.₇₅N, the HSE06 barrier for electrons from Al₀.₂₅Ga₀.₇₅N into amorphous Si₃N₄, at its (0001) face, is 0.70 eV (94%) over one laboratory's measurement. At the nitride's K centre (a dangling bond on Si with three N behind it), HSE06 had the neutral's spin on that Si, as measured, at 6 of 6 sites, and the measured negative U at 2 of 6 sites (with no value at 1). The mean of its two levels was 1.22 eV too low (27% of the gap). This is no independent check. "], "members": [{"member": "at a depth of 1.4 Å (N133, which was bonded to four Ga)", "note": "At mid-gap HSE06 has the charge +1 when bare, and +2 with the passivant.", "HSE06": 4.87, "HISS": 5.16, "r²SCAN": 5.01}, {"member": "at a depth of 3.9 Å (N104, which was bonded to four Ga)", "note": "At mid-gap HSE06 has the charge +1 when bare, and +2 with the passivant.", "HSE06": 4.93, "HISS": 5.2, "r²SCAN": 5.05}, {"member": "at a depth of 6.4 Å (N63, which was bonded to two Al and two Ga)", "note": "At mid-gap HSE06 has the charge +1 when bare, and +2 with the passivant. Bare: In charge −1 the atoms ended in different forms in HSE06 and r²SCAN, so part of their difference is one of structure.", "HSE06": 5.4, "HISS": 5.67, "r²SCAN": 5.57}], "agreement": {"margin": 0.05, "all methods": {"on_each_member's_sign": {"agree": 3, "disagree": 0}, "on_each_pair's_order": {"agree": 2, "disagree": 0, "too_close_to_tell": 1}}, "HISS against HSE06": {"on_each_member's_sign": {"agree": 3, "disagree": 0}, "on_each_pair's_order": {"agree": 2, "disagree": 0, "too_close_to_tell": 1}, "mean_difference": 0.277, "mean_absolute_difference_as_percent_of_the_mean_size": 5.5, "mean_absolute_difference_in_changes_between_members_as_percent_of_their_mean_size": 3.8}, "r²SCAN against HSE06": {"on_each_member's_sign": {"agree": 3, "disagree": 0}, "on_each_pair's_order": {"agree": 2, "disagree": 0, "too_close_to_tell": 1}, "mean_difference": 0.143, "mean_absolute_difference_as_percent_of_the_mean_size": 2.8, "mean_absolute_difference_in_changes_between_members_as_percent_of_their_mean_size": 9.4}}}, {"quantity": "the energy that passivation takes up, in eV, with atoms exchanged with their elements and the Fermi level at mid-gap in Al₀.₂₅Ga₀.₇₅N", "methods_and_checks": ["Plane-wave PAW DFT, with waves that fade out about a cutoff of 510 eV and end at 561, the one k-point (¼, ¼, ¼) and 0.01 eV of Gaussian smearing. The meta-GGA r²SCAN and the screened hybrid HSE06 each relaxed all the atoms, at a fixed lattice. The learned potential PET-MAD proposed the forms. Each defect is in its lowest held charge, and a group such as OH is whole unless a note says otherwise. A layer's band edges are calculated apart, in the same functional on a k-mesh, and lined up by the potential at its inner atoms. They are the bulk material's, and lack a thin layer's confinement, though a monolayer's are those of the lone sheet. A crystal's have r²SCAN's shift from spin–orbit coupling, which nothing else has, and a glass's lie in the tails of its bands. Against 10 measured activation energies of H₂'s reaction with dangling bonds and of the H's loss, with zero-point terms, HSE06 was 0.35 eV off on average (16% of their size). That missed our marks, but beat predicting no change between like cases. The others' mean misses were: HISS 0.36 eV (17%), r²SCAN 0.39 eV (18%). At the Si and Ge of a channel, its barriers counted from H₂ in the gas were on average 0.33 eV too low (21%), and its energies to free an H atom 0.48 eV too high (18%). Some of the measured barriers count from H₂ dissolved in the oxide, which could move that first error by 0.1 eV (6%) either way. Those are all in Si, SiGe, SiC or SiO₂, and no other material's, passivant's or step's energy was checked. r²SCAN's anharmonic X–H stretches were on average 2.6% from 12 measured ones, some of them on free surfaces. That failed our check, as it did no better between like cases than predicting no change. Against 10 measured levels of dangling bonds at Si and SiC under SiO₂, HSE06 was 0.58 eV off on average (28% of the gap). That failed our check, as it did no better between like cases than predicting no change. On Si its +1/0 levels were on average 0.31 eV too low (28%), and its 0/−1 levels 0.13 eV too high (12%). On SiC those of a C adatom over a second-layer C, which may not be the measured centre, were 2.01 eV too high (62%). On the hollow site, which was tried afterwards, its +1/0 level was 0.43 eV too low (13%), and its 0/−1 level 0.92 eV too high (28%). Against 46 measured levels of main-group defects in bulk crystals, placed in the middle of such stacks' channels, HSE06 gave a value for 43, and was 0.13 eV off on average (7% of the gap). That missed our marks, but beat predicting no change between like cases. Against 24 measured levels of transition metals placed likewise, HSE06 was 0.18 eV off on average (13% of the gap). That passed our check. Against 9 measured levels in insulators, which are less surely assigned, HSE06 gave a value for 7, and was 0.54 eV off on average (8% of the insulator's calculated gap), mostly too low. That missed our marks, but beat predicting no change between like cases. Against 36 measured valence offsets at insulators, HSE06 was 0.73 eV off on average (36% of their size), mostly too low. That missed our marks, but beat predicting no change between like cases. HSE06's isotropic hyperfine couplings were a median of 22% from 9 measured ones. That missed our marks, but beat predicting no change between like cases. For Si₃N₄ on the polar faces of Al₀.₂₅Ga₀.₇₅N, the HSE06 barrier for holes from Al₀.₂₅Ga₀.₇₅N into amorphous Si₃N₄, at its (0001) face, is 0.83 eV (19% of the latter layer's calculated gap) under one laboratory's measurement. For Si₃N₄ on the polar faces of Al₀.₂₅Ga₀.₇₅N, the HSE06 barrier for electrons from Al₀.₂₅Ga₀.₇₅N into amorphous Si₃N₄, at its (0001) face, is 0.70 eV (94%) over one laboratory's measurement. At the nitride's K centre (a dangling bond on Si with three N behind it), HSE06 had the neutral's spin on that Si, as measured, at 6 of 6 sites, and the measured negative U at 2 of 6 sites (with no value at 1). The mean of its two levels was 1.22 eV too low (27% of the gap). This is no independent check. "], "members": [{"member": "at a depth of 1.4 Å (N133, which was bonded to four Ga)", "note": "At mid-gap HSE06 has the charge +1 when bare, and +2 with the passivant.", "HSE06": -4.09, "HISS": -4.52, "r²SCAN": -4.15}, {"member": "at a depth of 3.9 Å (N104, which was bonded to four Ga)", "note": "At mid-gap HSE06 has the charge +1 when bare, and +2 with the passivant.", "HSE06": -4.15, "HISS": -4.55, "r²SCAN": -4.2}, {"member": "at a depth of 6.4 Å (N63, which was bonded to two Al and two Ga)", "note": "At mid-gap HSE06 has the charge +1 when bare, and +2 with the passivant. Bare: In charge −1 the atoms ended in different forms in HSE06 and r²SCAN, so part of their difference is one of structure.", "HSE06": -4.62, "HISS": -5.02, "r²SCAN": -4.71}], "agreement": {"margin": 0.05, "all methods": {"on_each_member's_sign": {"agree": 3, "disagree": 0}, "on_each_pair's_order": {"agree": 2, "disagree": 0, "too_close_to_tell": 1}}, "HISS against HSE06": {"on_each_member's_sign": {"agree": 3, "disagree": 0}, "on_each_pair's_order": {"agree": 2, "disagree": 0, "too_close_to_tell": 1}, "mean_difference": -0.41, "mean_absolute_difference_as_percent_of_the_mean_size": 9.6, "mean_absolute_difference_in_changes_between_members_as_percent_of_their_mean_size": 5.7}, "r²SCAN against HSE06": {"on_each_member's_sign": {"agree": 3, "disagree": 0}, "on_each_pair's_order": {"agree": 2, "disagree": 0, "too_close_to_tell": 1}, "mean_difference": -0.0667, "mean_absolute_difference_as_percent_of_the_mean_size": 1.6, "mean_absolute_difference_in_changes_between_members_as_percent_of_their_mean_size": 7.5}}}, {"quantity": "the level +2/+1 with the passivant, in eV over the valence edge of Al₀.₂₅Ga₀.₇₅N", "methods_and_checks": ["Plane-wave PAW DFT, with waves that fade out about a cutoff of 510 eV and end at 561, the one k-point (¼, ¼, ¼) and 0.01 eV of Gaussian smearing. The meta-GGA r²SCAN and the screened hybrid HSE06 each relaxed all the atoms, at a fixed lattice. The learned potential PET-MAD proposed the forms. Each defect is in its lowest held charge, and a group such as OH is whole unless a note says otherwise. A layer's band edges are calculated apart, in the same functional on a k-mesh, and lined up by the potential at its inner atoms. They are the bulk material's, and lack a thin layer's confinement, though a monolayer's are those of the lone sheet. A crystal's have r²SCAN's shift from spin–orbit coupling, which nothing else has, and a glass's lie in the tails of its bands. Against 10 measured activation energies of H₂'s reaction with dangling bonds and of the H's loss, with zero-point terms, HSE06 was 0.35 eV off on average (16% of their size). That missed our marks, but beat predicting no change between like cases. The others' mean misses were: HISS 0.36 eV (17%), r²SCAN 0.39 eV (18%). At the Si and Ge of a channel, its barriers counted from H₂ in the gas were on average 0.33 eV too low (21%), and its energies to free an H atom 0.48 eV too high (18%). Some of the measured barriers count from H₂ dissolved in the oxide, which could move that first error by 0.1 eV (6%) either way. Those are all in Si, SiGe, SiC or SiO₂, and no other material's, passivant's or step's energy was checked. r²SCAN's anharmonic X–H stretches were on average 2.6% from 12 measured ones, some of them on free surfaces. That failed our check, as it did no better between like cases than predicting no change. Against 10 measured levels of dangling bonds at Si and SiC under SiO₂, HSE06 was 0.58 eV off on average (28% of the gap). That failed our check, as it did no better between like cases than predicting no change. On Si its +1/0 levels were on average 0.31 eV too low (28%), and its 0/−1 levels 0.13 eV too high (12%). On SiC those of a C adatom over a second-layer C, which may not be the measured centre, were 2.01 eV too high (62%). On the hollow site, which was tried afterwards, its +1/0 level was 0.43 eV too low (13%), and its 0/−1 level 0.92 eV too high (28%). Against 46 measured levels of main-group defects in bulk crystals, placed in the middle of such stacks' channels, HSE06 gave a value for 43, and was 0.13 eV off on average (7% of the gap). That missed our marks, but beat predicting no change between like cases. Against 24 measured levels of transition metals placed likewise, HSE06 was 0.18 eV off on average (13% of the gap). That passed our check. Against 9 measured levels in insulators, which are less surely assigned, HSE06 gave a value for 7, and was 0.54 eV off on average (8% of the insulator's calculated gap), mostly too low. That missed our marks, but beat predicting no change between like cases. Against 36 measured valence offsets at insulators, HSE06 was 0.73 eV off on average (36% of their size), mostly too low. That missed our marks, but beat predicting no change between like cases. HSE06's isotropic hyperfine couplings were a median of 22% from 9 measured ones. That missed our marks, but beat predicting no change between like cases. For Si₃N₄ on the polar faces of Al₀.₂₅Ga₀.₇₅N, the HSE06 barrier for holes from Al₀.₂₅Ga₀.₇₅N into amorphous Si₃N₄, at its (0001) face, is 0.83 eV (19% of the latter layer's calculated gap) under one laboratory's measurement. For Si₃N₄ on the polar faces of Al₀.₂₅Ga₀.₇₅N, the HSE06 barrier for electrons from Al₀.₂₅Ga₀.₇₅N into amorphous Si₃N₄, at its (0001) face, is 0.70 eV (94%) over one laboratory's measurement. At the nitride's K centre (a dangling bond on Si with three N behind it), HSE06 had the neutral's spin on that Si, as measured, at 6 of 6 sites, and the measured negative U at 2 of 6 sites (with no value at 1). The mean of its two levels was 1.22 eV too low (27% of the gap). This is no independent check. "], "members": [{"member": "at a depth of 1.4 Å (N133, which was bonded to four Ga)", "note": "In HSE06 these two charges are never the lowest together.", "HSE06": 3.15, "HISS": 3.65, "TASK": 2.93, "r²SCAN": 2.53}, {"member": "at a depth of 3.9 Å (N104, which was bonded to four Ga)", "note": "In HSE06 these two charges are never the lowest together.", "HSE06": 2.86, "HISS": 3.34, "TASK": 2.62, "r²SCAN": 2.24}, {"member": "at a depth of 6.4 Å (N63, which was bonded to two Al and two Ga)", "note": "In HSE06 these two charges are never the lowest together. Bare: In charge −1 the atoms ended in different forms in HSE06 and r²SCAN, so part of their difference is one of structure.", "HSE06": 2.72, "HISS": 3.21, "TASK": 2.53, "r²SCAN": 2.11}], "agreement": {"margin": 0.05, "HISS against HSE06": {"on_each_member's_sign": {"agree": 3, "disagree": 0}, "on_each_pair's_order": {"agree": 3, "disagree": 0}, "mean_difference": 0.49, "mean_absolute_difference_as_percent_of_the_mean_size": 16.8, "mean_absolute_difference_in_changes_between_members_as_percent_of_their_mean_size": 4.7}, "TASK against HSE06": {"on_each_member's_sign": {"agree": 3, "disagree": 0}, "on_each_pair's_order": {"agree": 3, "disagree": 0}, "mean_difference": -0.217, "mean_absolute_difference_as_percent_of_the_mean_size": 7.4, "mean_absolute_difference_in_changes_between_members_as_percent_of_their_mean_size": 11.6}, "r²SCAN against HSE06": {"on_each_member's_sign": {"agree": 3, "disagree": 0}, "on_each_pair's_order": {"agree": 3, "disagree": 0}, "mean_difference": -0.617, "mean_absolute_difference_as_percent_of_the_mean_size": 21.2, "mean_absolute_difference_in_changes_between_members_as_percent_of_their_mean_size": 2.3}}}, {"quantity": "the level +2/0 with the passivant, in eV over the valence edge of Al₀.₂₅Ga₀.₇₅N", "methods_and_checks": ["Plane-wave PAW DFT, with waves that fade out about a cutoff of 510 eV and end at 561, the one k-point (¼, ¼, ¼) and 0.01 eV of Gaussian smearing. The meta-GGA r²SCAN and the screened hybrid HSE06 each relaxed all the atoms, at a fixed lattice. The learned potential PET-MAD proposed the forms. Each defect is in its lowest held charge, and a group such as OH is whole unless a note says otherwise. A layer's band edges are calculated apart, in the same functional on a k-mesh, and lined up by the potential at its inner atoms. They are the bulk material's, and lack a thin layer's confinement, though a monolayer's are those of the lone sheet. A crystal's have r²SCAN's shift from spin–orbit coupling, which nothing else has, and a glass's lie in the tails of its bands. Against 10 measured activation energies of H₂'s reaction with dangling bonds and of the H's loss, with zero-point terms, HSE06 was 0.35 eV off on average (16% of their size). That missed our marks, but beat predicting no change between like cases. The others' mean misses were: HISS 0.36 eV (17%), r²SCAN 0.39 eV (18%). At the Si and Ge of a channel, its barriers counted from H₂ in the gas were on average 0.33 eV too low (21%), and its energies to free an H atom 0.48 eV too high (18%). Some of the measured barriers count from H₂ dissolved in the oxide, which could move that first error by 0.1 eV (6%) either way. Those are all in Si, SiGe, SiC or SiO₂, and no other material's, passivant's or step's energy was checked. r²SCAN's anharmonic X–H stretches were on average 2.6% from 12 measured ones, some of them on free surfaces. That failed our check, as it did no better between like cases than predicting no change. Against 10 measured levels of dangling bonds at Si and SiC under SiO₂, HSE06 was 0.58 eV off on average (28% of the gap). That failed our check, as it did no better between like cases than predicting no change. On Si its +1/0 levels were on average 0.31 eV too low (28%), and its 0/−1 levels 0.13 eV too high (12%). On SiC those of a C adatom over a second-layer C, which may not be the measured centre, were 2.01 eV too high (62%). On the hollow site, which was tried afterwards, its +1/0 level was 0.43 eV too low (13%), and its 0/−1 level 0.92 eV too high (28%). Against 46 measured levels of main-group defects in bulk crystals, placed in the middle of such stacks' channels, HSE06 gave a value for 43, and was 0.13 eV off on average (7% of the gap). That missed our marks, but beat predicting no change between like cases. Against 24 measured levels of transition metals placed likewise, HSE06 was 0.18 eV off on average (13% of the gap). That passed our check. Against 9 measured levels in insulators, which are less surely assigned, HSE06 gave a value for 7, and was 0.54 eV off on average (8% of the insulator's calculated gap), mostly too low. That missed our marks, but beat predicting no change between like cases. Against 36 measured valence offsets at insulators, HSE06 was 0.73 eV off on average (36% of their size), mostly too low. That missed our marks, but beat predicting no change between like cases. HSE06's isotropic hyperfine couplings were a median of 22% from 9 measured ones. That missed our marks, but beat predicting no change between like cases. For Si₃N₄ on the polar faces of Al₀.₂₅Ga₀.₇₅N, the HSE06 barrier for holes from Al₀.₂₅Ga₀.₇₅N into amorphous Si₃N₄, at its (0001) face, is 0.83 eV (19% of the latter layer's calculated gap) under one laboratory's measurement. For Si₃N₄ on the polar faces of Al₀.₂₅Ga₀.₇₅N, the HSE06 barrier for electrons from Al₀.₂₅Ga₀.₇₅N into amorphous Si₃N₄, at its (0001) face, is 0.70 eV (94%) over one laboratory's measurement. At the nitride's K centre (a dangling bond on Si with three N behind it), HSE06 had the neutral's spin on that Si, as measured, at 6 of 6 sites, and the measured negative U at 2 of 6 sites (with no value at 1). The mean of its two levels was 1.22 eV too low (27% of the gap). This is no independent check. "], "members": [{"member": "at a depth of 1.4 Å (N133, which was bonded to four Ga)", "HSE06": 2.81, "HISS": 3.3, "TASK": 2.53, "r²SCAN": 2.22}, {"member": "at a depth of 3.9 Å (N104, which was bonded to four Ga)", "HSE06": 2.66, "HISS": 3.16, "TASK": 2.39, "r²SCAN": 2.07}, {"member": "at a depth of 6.4 Å (N63, which was bonded to two Al and two Ga)", "note": "Bare: In charge −1 the atoms ended in different forms in HSE06 and r²SCAN, so part of their difference is one of structure.", "HSE06": 2.48, "HISS": 2.96, "TASK": 2.22, "r²SCAN": 1.9}], "agreement": {"margin": 0.05, "HISS against HSE06": {"on_each_member's_sign": {"agree": 3, "disagree": 0}, "on_each_pair's_order": {"agree": 3, "disagree": 0}, "mean_difference": 0.49, "mean_absolute_difference_as_percent_of_the_mean_size": 18.5, "mean_absolute_difference_in_changes_between_members_as_percent_of_their_mean_size": 6.1}, "TASK against HSE06": {"on_each_member's_sign": {"agree": 3, "disagree": 0}, "on_each_pair's_order": {"agree": 3, "disagree": 0}, "mean_difference": -0.27, "mean_absolute_difference_as_percent_of_the_mean_size": 10.2, "mean_absolute_difference_in_changes_between_members_as_percent_of_their_mean_size": 6.1}, "r²SCAN against HSE06": {"on_each_member's_sign": {"agree": 3, "disagree": 0}, "on_each_pair's_order": {"agree": 3, "disagree": 0}, "mean_difference": -0.587, "mean_absolute_difference_as_percent_of_the_mean_size": 22.1, "mean_absolute_difference_in_changes_between_members_as_percent_of_their_mean_size": 3.0}}}, {"quantity": "the level +1/0 with the passivant, in eV over the valence edge of Al₀.₂₅Ga₀.₇₅N", "methods_and_checks": ["Plane-wave PAW DFT, with waves that fade out about a cutoff of 510 eV and end at 561, the one k-point (¼, ¼, ¼) and 0.01 eV of Gaussian smearing. The meta-GGA r²SCAN and the screened hybrid HSE06 each relaxed all the atoms, at a fixed lattice. The learned potential PET-MAD proposed the forms. Each defect is in its lowest held charge, and a group such as OH is whole unless a note says otherwise. A layer's band edges are calculated apart, in the same functional on a k-mesh, and lined up by the potential at its inner atoms. They are the bulk material's, and lack a thin layer's confinement, though a monolayer's are those of the lone sheet. A crystal's have r²SCAN's shift from spin–orbit coupling, which nothing else has, and a glass's lie in the tails of its bands. Against 10 measured activation energies of H₂'s reaction with dangling bonds and of the H's loss, with zero-point terms, HSE06 was 0.35 eV off on average (16% of their size). That missed our marks, but beat predicting no change between like cases. The others' mean misses were: HISS 0.36 eV (17%), r²SCAN 0.39 eV (18%). At the Si and Ge of a channel, its barriers counted from H₂ in the gas were on average 0.33 eV too low (21%), and its energies to free an H atom 0.48 eV too high (18%). Some of the measured barriers count from H₂ dissolved in the oxide, which could move that first error by 0.1 eV (6%) either way. Those are all in Si, SiGe, SiC or SiO₂, and no other material's, passivant's or step's energy was checked. r²SCAN's anharmonic X–H stretches were on average 2.6% from 12 measured ones, some of them on free surfaces. That failed our check, as it did no better between like cases than predicting no change. Against 10 measured levels of dangling bonds at Si and SiC under SiO₂, HSE06 was 0.58 eV off on average (28% of the gap). That failed our check, as it did no better between like cases than predicting no change. On Si its +1/0 levels were on average 0.31 eV too low (28%), and its 0/−1 levels 0.13 eV too high (12%). On SiC those of a C adatom over a second-layer C, which may not be the measured centre, were 2.01 eV too high (62%). On the hollow site, which was tried afterwards, its +1/0 level was 0.43 eV too low (13%), and its 0/−1 level 0.92 eV too high (28%). Against 46 measured levels of main-group defects in bulk crystals, placed in the middle of such stacks' channels, HSE06 gave a value for 43, and was 0.13 eV off on average (7% of the gap). That missed our marks, but beat predicting no change between like cases. Against 24 measured levels of transition metals placed likewise, HSE06 was 0.18 eV off on average (13% of the gap). That passed our check. Against 9 measured levels in insulators, which are less surely assigned, HSE06 gave a value for 7, and was 0.54 eV off on average (8% of the insulator's calculated gap), mostly too low. That missed our marks, but beat predicting no change between like cases. Against 36 measured valence offsets at insulators, HSE06 was 0.73 eV off on average (36% of their size), mostly too low. That missed our marks, but beat predicting no change between like cases. HSE06's isotropic hyperfine couplings were a median of 22% from 9 measured ones. That missed our marks, but beat predicting no change between like cases. For Si₃N₄ on the polar faces of Al₀.₂₅Ga₀.₇₅N, the HSE06 barrier for holes from Al₀.₂₅Ga₀.₇₅N into amorphous Si₃N₄, at its (0001) face, is 0.83 eV (19% of the latter layer's calculated gap) under one laboratory's measurement. For Si₃N₄ on the polar faces of Al₀.₂₅Ga₀.₇₅N, the HSE06 barrier for electrons from Al₀.₂₅Ga₀.₇₅N into amorphous Si₃N₄, at its (0001) face, is 0.70 eV (94%) over one laboratory's measurement. At the nitride's K centre (a dangling bond on Si with three N behind it), HSE06 had the neutral's spin on that Si, as measured, at 6 of 6 sites, and the measured negative U at 2 of 6 sites (with no value at 1). The mean of its two levels was 1.22 eV too low (27% of the gap). This is no independent check. "], "members": [{"member": "at a depth of 1.4 Å (N133, which was bonded to four Ga)", "note": "In HSE06 these two charges are never the lowest together.", "HSE06": 2.47, "HISS": 2.95, "TASK": 2.14, "r²SCAN": 1.9}, {"member": "at a depth of 3.9 Å (N104, which was bonded to four Ga)", "note": "In HSE06 these two charges are never the lowest together.", "HSE06": 2.47, "HISS": 2.98, "TASK": 2.15, "r²SCAN": 1.91}, {"member": "at a depth of 6.4 Å (N63, which was bonded to two Al and two Ga)", "note": "In HSE06 these two charges are never the lowest together. Bare: In charge −1 the atoms ended in different forms in HSE06 and r²SCAN, so part of their difference is one of structure.", "HSE06": 2.25, "HISS": 2.71, "TASK": 1.91, "r²SCAN": 1.69}], "agreement": {"margin": 0.05, "HISS against HSE06": {"on_each_member's_sign": {"agree": 3, "disagree": 0}, "on_each_pair's_order": {"agree": 2, "disagree": 0, "too_close_to_tell": 1}, "mean_difference": 0.483, "mean_absolute_difference_as_percent_of_the_mean_size": 20.2, "mean_absolute_difference_in_changes_between_members_as_percent_of_their_mean_size": 22.7}, "TASK against HSE06": {"on_each_member's_sign": {"agree": 3, "disagree": 0}, "on_each_pair's_order": {"agree": 2, "disagree": 0, "too_close_to_tell": 1}, "mean_difference": -0.33, "mean_absolute_difference_as_percent_of_the_mean_size": 13.8, "mean_absolute_difference_in_changes_between_members_as_percent_of_their_mean_size": 9.1}, "r²SCAN against HSE06": {"on_each_member's_sign": {"agree": 3, "disagree": 0}, "on_each_pair's_order": {"agree": 2, "disagree": 0, "too_close_to_tell": 1}, "mean_difference": -0.563, "mean_absolute_difference_as_percent_of_the_mean_size": 23.5, "mean_absolute_difference_in_changes_between_members_as_percent_of_their_mean_size": 4.5}}}]}